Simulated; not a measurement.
{"formula": "Li2ZnGe", "space_group": "F-43m", "property": "the gap and the moments in a hybrid functional", "method": {"name": "a hybrid functional, starting from the crystal as relaxed in r²SCAN", "program": "dft", "settings": {"hybrid": "r2SCAN0"}, "run_in": "r²SCAN0", "as_run": ["The DFT code calculated the crystal as relaxed in r²SCAN, with no atom moved, in r²SCAN0, which has 25% exact exchange at every range, with the rest of exchange and correlation from r²SCAN."], "in_general": "Bands and any moments are made self-consistent in the hybrid from the ground state's magnetic order, with atoms held and without spin–orbit coupling. The less a crystal screens, the more exact exchange it needs. In our tests against 125 nonmagnetic solids' measured gaps, HSE06 was mostly nearer where PBE0 gave under 5 eV, which averaged 0.5 too wide. PBE0 was nearer above. Beyond 6.5 eV both fell short. The DFT code gives the levels and the moments, and our own scripts find the band edges among them."}, "notes": ["The DFT code calculated the crystal as relaxed in r²SCAN, with no atom moved, in r²SCAN0, which has 25% exact exchange at every range, with the rest of exchange and correlation from r²SCAN."], "values": {"band_gap_by_r²SCAN0_in_eV": 1.12}, "structure": {"cell": {"a": 6.099}, "sites": [["Li", "4a", 0, 0, 0], ["Li", "4c", 0.25, 0.25, 0.25], ["Zn", "4b", 0.5, 0.5, 0.5], ["Ge", "4d", 0.75, 0.75, 0.75]], "relaxed_in": "r²SCAN", "starting_structure": "a measured one from the Crystallography Open Database"}, "notes_on_the_results": {"notes": ["Band gap (r²SCAN0): 1.12 eV, indirect, from Γ to X. The least direct gap is 2.11 eV, at Γ. r²SCAN's own gap is 0.29 eV, and its least direct gap is 0.97 eV."]}, "run_times": {"this_calculation": ["r²SCAN0 single point (4 atoms, 7×7×7 k-mesh): 8 s on 16 vCPUs (AMD EPYC).", "r²SCAN0 single point with band energies, 2 runs (4 atoms, 7×7×7 k-mesh): 10 s (bands at 3 k-points) and 28 s (bands at 2 k-points) on 16 vCPUs (AMD EPYC).", "Together these used 12 vCPU-minutes."]}}